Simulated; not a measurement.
{"series": "The hops that limit the travel of guests between the sites in zinc-blende GaSb, at the charge +2", "what_changes": "the guest", "about": "These values are gathered from the members' own records, and the series may have further members that aren't given here. A pair of members is compared in the methods that have both. The methods disagree on it if two put it in opposite orders, each by more than any stated margin, and it's otherwise too close to tell if one is within that margin. Signs are counted likewise. A percentage is null where the mean size is within the margin. Agreement between methods doesn't show that they're right.", "quantities": [{"quantity": "the migration volume, in Å³", "methods_and_checks": ["Plane-wave PAW DFT, from supercells' stresses, with each method on its own lattice. This kind missed its check against measurements. The main methods missed five measured migration volumes, all small, by 93% of their mean size on average. Only one was in a host with a gap, germanium, where r²SCAN has the right sign but over twice the size. No saddle's anisotropy was checked. A migration volume can depend on the supercell's size, mostly in oxides and Ge. In r²SCAN a larger supercell changed 13 of 77 migration volumes by over 10% and 0.5 Å³, with a median of 19% among those. Ten of them were among the 32 in oxides, and two among the five in Ge."], "members": [{"member": "an interstitial Ca", "r²SCAN": 8.8, "HSE06": 8.9, "PBEsol": 9.0}, {"member": "an interstitial Hf", "note": "By the search, a change of spin on the way could lower the barrier.", "r²SCAN": 17.7, "HSE06": 17.9, "PBEsol": 20.5}, {"member": "an interstitial Mg", "r²SCAN": 8.5, "HSE06": 8.5, "PBEsol": 8.3}, {"member": "an interstitial Mn", "r²SCAN": 7.5, "HSE06": 7.9, "PBEsol": 7.6}, {"member": "an interstitial Si", "note": "The atom that moves most is Ga. In its lowest form the added Si has taken a site of Ga, and the atom between the sites is the Ga that it ousted.", "r²SCAN": 7.2, "HSE06": 6.1, "PBEsol": 6.6}, {"member": "an interstitial Sn", "note": "The atom that moves most is Ga. In its lowest form the added Sn has taken a site of Ga, and the atom between the sites is the Ga that it ousted.", "r²SCAN": -0.6, "HSE06": -0.2}, {"member": "an interstitial Zr", "note": "By the search, a change of spin on the way could lower the barrier.", "r²SCAN": 16.5, "HSE06": 16.9, "PBEsol": 19.5}, {"member": "an interstitial vanadium", "r²SCAN": 11.3, "HSE06": 11.4, "PBEsol": 13.6}], "agreement": {"margin": 0.7, "all methods": {"on_each_member's_sign": {"agree": 7, "disagree": 0, "too_close_to_tell": 1}, "on_each_pair's_order": {"agree": 25, "disagree": 0, "too_close_to_tell": 3}}, "HSE06 against r²SCAN": {"on_each_member's_sign": {"agree": 7, "disagree": 0, "too_close_to_tell": 1}, "on_each_pair's_order": {"agree": 25, "disagree": 0, "too_close_to_tell": 3}, "mean_difference": 0.0625, "mean_absolute_difference_as_percent_of_the_mean_size": 3.5, "mean_absolute_difference_in_changes_between_members_as_percent_of_their_mean_size": 7.2}, "PBEsol against r²SCAN": {"on_each_member's_sign": {"agree": 7, "disagree": 0}, "on_each_pair's_order": {"agree": 18, "disagree": 0, "too_close_to_tell": 3}, "mean_difference": 1.09, "mean_absolute_difference_as_percent_of_the_mean_size": 11.9, "mean_absolute_difference_in_changes_between_members_as_percent_of_their_mean_size": 36.3}}}]}